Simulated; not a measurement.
{"formula": "Ti2NbPt", "space_group": "Ama2", "property": "altermagnetism and spin splitting", "method": {"name": "r²SCAN", "program": "dft", "known_error": "Its classing of a given order agreed with a second analysis for all 137 antiferromagnets in our tests, so it is as sure as the calculated order and structure."}, "notes": ["The values leave out spin–orbit coupling."], "caution": "The crystal's structure or ground state is in some doubt; see the notes after the results.", "values": {"is_altermagnet": false, "largest_spin_moment_within_a_sphere_μB": 0.37}, "structure": {"cell": {"a": 5.122, "b": 7.149, "c": 7.136}, "sites": [["Ti", "4a", 0, 0, 0], ["Ti", "4b", 0.25, 0.1232, 0.3698], ["Nb", "4b", 0.25, 0.3731, 0.1201], ["Pt", "4b", 0.25, 0.2505, 0.7463]], "relaxed_in": "r²SCAN", "starting_structure": "a calculated one from the Open Quantum Materials Database"}, "ground_state": {"method": "r²SCAN", "program": "dft", "energy_above_hull_meV_per_atom": 0, "magnetic_order": "antiferromagnetic"}, "notes_on_the_results": {"notes": ["In the calculated order, spins are parallel out to 2.56 Å, and opposed in all of the Ti1–Ti1 pairs at 5.05 Å and in none at 5.12 Å. An element's sites are numbered as they come in the structure. The real crystal's pattern can be another.", "It isn't an altermagnet, since a translation takes one spin's atoms to the other's, which makes the two spins' bands the same at every k-point. None of the orders that were searched is one.", "The remaining notes are on the crystal's structure and ground state.", "DFT often gives a metal weak moments that the real one lacks, so this one's may not be real.", "Spin–orbit coupling takes the ground state's density of states at the Fermi level from 0.59 to 0.74 per eV per atom. So large a change may come from a sharp peak, and is then unreliable.", "Spin–orbit coupling takes the ground state's largest spin moment from 0.37 to 0.15 μB."]}}